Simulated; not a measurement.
{"formula": "FePd4Ag2", "space_group": "R-3m", "property": "plasma frequency and Fermi velocity", "method": {"name": "r²SCAN", "program": "The DFT code and BoltzTraP2 26.3.1", "known_error": "In our tests on 28 metals, its plasma frequencies missed the measured ones by 13% in the median and were mostly too high, most of all in the magnets Fe and FeSn, at 1.7 and 2.6 times the measured."}, "notes": ["BoltzTraP2 interpolated the bands from 776 irreducible k-points. The sums over the Fermi surface are at 300 K, without spin–orbit coupling. The plasma frequency is Drude's, unscreened. All electrons are taken to have one mean free path λ, which isn't calculated. Correlations that make electrons heavier are left out.", "These are the figures of the magnetic order that is given, and can change much with that order.", "The remaining notes are on the crystal's structure and ground state.", "r²SCAN puts the magnetic metals Cr, Fe and Co too low in energy beside many of their compounds, so one that has been made can seem unstable, most of all where that element is among its competing phases.", "r²SCAN can give a metal moments that are too large, or that the real one lacks, and can choose the wrong order."], "caution": "The crystal's structure or ground state is in some doubt; see the notes after the results.", "values": {"plasma_frequency_eV": 5.28, "rms_fermi_velocity_1e5_m_per_s": 5.23, "resistivity_times_mean_free_path_1e-16_ohm_m2": 9.92, "lowest_plasma_frequency_eV": 3.3, "highest_plasma_frequency_eV": 6.03, "resistivity_times_mean_free_path_along_best_axis_1e-16_ohm_m2": 7.59, "resistivity_times_mean_free_path_along_worst_axis_1e-16_ohm_m2": 25.6}, "structure": {"cell": {"a": 2.791, "c": 47.351}, "sites": [["Fe", "3a", 0, 0, 0], ["Pd", "6c", 0, 0, 0.1426], ["Pd", "6c", 0, 0, 0.29], ["Ag", "6c", 0, 0, 0.427]], "relaxed_in": "r²SCAN", "starting_structure": "a calculated one from the Alexandria database"}, "ground_state": {"method": "r²SCAN", "program": "dft", "energy_above_hull_meV_per_atom": 63, "magnetic_order": "antiferromagnetic", "kind_of_order_is_decided_in_this_method": false}, "notes_on_the_results": {"notes": ["The plasma frequency is 6.03 eV in the ab plane and 3.30 along c, with a root mean square of 5.28. On their own k-mesh, these sums have 0.59 states per eV and atom at the Fermi level.", "The resistivity times λ is 7.59 × 10⁻¹⁶ Ω m² in the ab plane and 25.6 along c, with a harmonic mean of 9.92.", "The remaining notes are on the crystal's structure and ground state.", "The magnetic order is undecided, since the lowest states are too close to rank with confidence."]}, "run_times": {"this_property": ["r²SCAN single point with band energies, 12 runs (14 atoms, 529 k-points, spin-polarised): from 24 s (bands at 44 k-points) to 61 s (bands at 259 k-points) on 16 vCPUs (AMD EPYC), summing to 8.9 min.", "BoltzTraP2, band interpolation and Boltzmann transport, 4 runs (14 atoms): from 13 s (40 bands, 44 irreducible k-points) to 33 s (42 bands, 776 irreducible k-points) on 4 vCPUs (AMD EPYC), summing to 78 s.", "Together these used 2.5 vCPU-hours."]}}